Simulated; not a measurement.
{"formula": "Ca5Ge3O11", "space_group": "P-1", "property": "Seebeck coefficient against doping and temperature", "of": {"carriers": "electrons"}, "method": {"name": "Boltzmann equation at a constant relaxation time, on HSE06's bands with spin–orbit coupling, as our own script fitted them to its levels and r²SCAN's", "program": "The DFT code and BoltzTraP2 26.3.1", "known_error": "In our only tests with gaps over 1 eV in r²SCAN, on three oxides and TiCoSb, whose gaps reach 2.2 eV, it fell short of all 14 measured coefficients, typically by a third. Our checks add no k-points between the lines that a note describes, so a value can occasionally be off by several times what they show, above all where many bands cross near an edge, as in a supercell."}, "notes": ["Each mass is that of one parabolic band with as many electrons and the same conductivity or Seebeck coefficient.", "The values without an axis are for grains of all orientations side by side. In so low a symmetry the axes are the conductivity's principal ones, which are found anew at each doping and temperature.", "While one sign of carrier conducts, the coefficient depends on how the relaxation time changes with energy, and not on its length. The second set of values has scattering in proportion to the density of states, which in doped crystals missed measurements by more, nearly always falling short, and sometimes had the wrong sign.", "The highest power factor is sought among the dopings of 10¹⁷ to 10²¹ per cm³ that give the coefficient the carriers' own sign, and leave the Fermi level within 0.5 eV of the gap.", "Doping only moves the Fermi level in the static crystal's bands, which is crude at 10²¹ per cm³. Phonon drag and polarons are left out, and whether the crystal can be so doped or so heated isn't calculated.", "The remaining notes are on the crystal's structure and ground state.", "The gap in r²SCAN is typically 20 to 30% too narrow, by our tests."], "caution": "Some of these results are doubtful; see the notes after them.", "structure": {"cell": {"a": 6.96, "b": 6.981, "c": 11.019, "alpha": 85.45, "beta": 84.47, "gamma": 77.53}, "sites": [["Ca", "2i", 0.0032, 0.0325, 0.2431], ["Ca", "2i", 0.0747, 0.4506, 0.7536], ["Ca", "2i", 0.2887, 0.7009, 0.0044], ["Ca", "2i", 0.318, 0.6743, 0.4931], ["Ca", "2i", 0.4596, 0.0947, 0.7681], ["Ge", "2i", 0.1939, 0.1828, 0.4636], ["Ge", "2i", 0.2059, 0.2142, 0.0159], ["Ge", "2i", 0.4542, 0.4263, 0.2675], ["O", "2i", 0.0107, 0.6859, 0.8946], ["O", "2i", 0.0251, 0.7118, 0.6051], ["O", "2i", 0.1319, 0.1533, 0.8766], ["O", "2i", 0.1645, 0.1579, 0.621], ["O", "2i", 0.248, 0.5779, 0.2117], ["O", "2i", 0.2834, 0.9664, 0.3873], ["O", "2i", 0.2924, 0.9941, 0.1025], ["O", "2i", 0.3658, 0.3414, 0.4237], ["O", "2i", 0.3742, 0.3612, 0.9633], ["O", "2i", 0.3991, 0.7788, 0.7956], ["O", "2i", 0.4085, 0.4274, 0.6696]], "relaxed_in": "r²SCAN", "starting_structure": "a measured one from the Crystallography Open Database"}, "values": {"net_doping_per_cm3": [1e+18, 1e+19, 1e+20, 1e+21], "seebeck_coefficient_microvolt_per_K": {"300 K": [-393, -204, -65, null], "600 K": [-484, -289, -118, null], "900 K": [-537, -340, -157, null]}, "seebeck_coefficient_with_scattering_by_density_of_states_microvolt_per_K": {"300 K": [-346, -161, -40, null], "600 K": [-434, -241, -78, null], "900 K": [-485, -289, -111, null]}, "seebeck_coefficient_by_axis_microvolt_per_K": {"best conducting": {"300 K": [-393, -204, -66, null], "600 K": [-486, -291, -121, null], "900 K": [-542, -345, -163, null]}, "second": {"300 K": [-392, -203, -65, null], "600 K": [-485, -290, -120, null], "900 K": [-541, -345, -163, null]}, "third": {"300 K": [-393, -204, -63, null], "600 K": [-482, -286, -111, null], "900 K": [-527, -330, -142, null]}}, "conductivity_over_relaxation_time_1e18_per_ohm_m_s": {"300 K": [0.06, 0.59, 5.5, null], "600 K": [0.057, 0.57, 5.4, null], "900 K": [0.054, 0.54, 5.1, null]}, "conductivity_over_relaxation_time_by_axis_1e18_per_ohm_m_s": {"best conducting": {"300 K": [0.063, 0.63, 5.9, null], "600 K": [0.061, 0.6, 5.8, null], "900 K": [0.059, 0.58, 5.6, null]}, "second": {"300 K": [0.058, 0.58, 5.4, null], "600 K": [0.056, 0.55, 5.3, null], "900 K": [0.053, 0.53, 5.1, null]}, "third": {"300 K": [0.057, 0.57, 5.3, null], "600 K": [0.055, 0.54, 5.0, null], "900 K": [0.051, 0.5, 4.6, null]}}, "fermi_level_above_the_conduction_band_bottom_eV": {"300 K": [-0.05, 0.02, 0.16, null], "600 K": [-0.16, -0.04, 0.15, null], "900 K": [-0.29, -0.11, 0.12, null]}, "conductivity_mass_in_electron_masses": {"300 K": [0.47, 0.48, 0.51, null], "600 K": [0.49, 0.5, 0.52, null], "900 K": [0.52, 0.52, 0.55, null]}, "seebeck_mass_in_electron_masses": {"300 K": [0.46, 0.46, 0.48, null], "600 K": [0.47, 0.47, 0.47, null], "900 K": [0.47, 0.47, 0.47, null]}, "highest_power_factor_over_relaxation_time_1e10_W_per_m_K2_s": {"300 K": 2.8, "600 K": 7.5, "900 K": 13}, "doping_at_that_power_factor_per_cm3": {"300 K": 3e+19, "600 K": 7e+19, "900 K": 1e+20}, "seebeck_coefficient_at_that_power_factor_microvolt_per_K": {"300 K": -130, "600 K": -137, "900 K": -149}, "gap_of_these_bands_eV": 5.19}, "ground_state": {"method": "r²SCAN", "program": "dft", "energy_above_hull_meV_per_atom": 10, "magnetic_order": "none"}, "notes_on_the_results": {"notes": ["The bands are r²SCAN's, corrected by a fit to HSE06's own levels at 36 k-points. Near the edges the fit misses a point that is left out of it by about 3 meV, on average.", "The bands have a gap of 5.19 eV, against a gap of 4.12 eV in r²SCAN with spin–orbit coupling.", "Within 0.3 eV of their bottom, the conduction bands have minima at Γ (one valley).", "The sums count the calculated bands' states within 1.2 eV of the band edges, with BoltzTraP2's limit on the Fermi function's argument (fd._FD_XMAX) set to 60. For the second set, our script finds the mean squared velocity at each energy in bins of 0.005 meV, on up to eight randomly shifted k-meshes.", "BoltzTraP2 interpolated the bands from 578 k-points that symmetry leaves distinct, and misses further points near the edges by about 1 meV. The crystal's lattice planes lie up to 10.9 Å apart, so each k-point near a band edge was put on a line of 12 across the zone, at right angles to those planes. As a check, the sums were repeated with lines of half as many, and with a Fourier series that is smoother from one line to the next, each time with other random shifts. That changes the given tables of Seebeck coefficients and conductivities by 1% or less, with a coefficient's size taken as at least 86 μV/K and at most 500.", "A null Seebeck coefficient at one doping is where the Fermi level would lie over 0.5 eV beyond the gap, which wasn't calculated."]}, "run_times": {"this_property": ["r²SCAN+SOC single point with band energies, 14 runs (38 atoms, 18 k-points): from 59 s (bands at 6 k-points) to 12 min (bands at 53 k-points) on 16 vCPUs, summing to 42 min.", "Gaussian-process model of a hybrid's correction to the bands, 3 runs: 2 to 3 s each on 4 vCPUs (AMD EPYC), summing to 7 s.", "HSE06+SOC single point with band energies, 5 runs (38 atoms, 8 k-points, bands at 6 k-points, light settings): 3.4 to 3.9 min each on 32 vCPUs (AMD EPYC), summing to 18 min.", "BoltzTraP2, band interpolation and Boltzmann transport, 3 runs (38 atoms): from 26 s to 33 s (both of those: 25 bands, 578 irreducible k-points) on 4 vCPUs (AMD EPYC), summing to 86 s.", "BoltzTraP2, band interpolation and search for valleys (38 atoms, 25 bands, 216 irreducible k-points): 5 s on 4 vCPUs (AMD EPYC).", "Together these used 21 vCPU-hours."]}}